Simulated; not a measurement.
{"step": "AlH(CH3)Cl* → Al(CH3)Cl* + H*", "face": "NiAl(100)", "about": "Part of a network of reactions for the thermal atomic layer deposition of NiAl on itself. The slab was cut from the crystal at rev-vdW-DF2's lattice (a = 2.881 Å), and is 8.6 Å thick, with its lowest 57% of atoms held and Al outermost. In rev-vdW-DF2 its surface energy is 26% above that of the lowest face that was tried, (110), at chemical potentials midway between those of the film's equilibria with its two neighbouring solids. In rev-vdW-DF2's tests of this slab with Cl, CO and an adatom, a finer k-mesh than the energies' moved an energy of adsorption by up to 0.02 eV (1.4%), a wider cell (where the site was the same) by 0.007 eV (0.4%), and more held layers by 0.03 eV (1.9%), where the percentages are of those energies' mean size.", "method": "Plane-wave PAW DFT in our DFT code. rev-vdW-DF2 made the structures and vibrations, from starts that learned potentials proposed, and r²SCAN+rVV10, optB88-vdW and RPBE are single points on those structures. optB88-vdW is close kin to rev-vdW-DF2, so their agreement shows little, and RPBE has no dispersion, so it binds large fragments too weakly. A star marks what is adsorbed. Each fragment is alone in its cell on a clean face, where a film that grows is crowded and rough. Energies are electronic, with no zero-point energy unless they say so. The slab is Al48Ni36, with its lowest 48 atoms held, in a cell of 1.00 nm² by 27.5 Å, with a dipole correction. Its k-mesh is 2×2 shifted for structures and 3×3 shifted for energies, which are extrapolated from a Gaussian smearing of 0.2 eV. Each energy had a search for lower electronic states. rev-vdW-DF2's also tested for a magnet, and the other methods have spin only where it found one. Wavenumbers are with the slab held still, so by the reduced mass the stretch of a bond to one of its atoms is too low, by up to about half where that atom is much the lighter. Reactants and products are each at their lowest found, and apart, from runs that aren't among those timed here. Free molecules and solids were relaxed in rev-vdW-DF2 too, in cells and meshes of their own, and each method has one cutoff for them and the slab. Atoms count as bonded within 1.22 times the sum of their covalent radii plus 0.1 Å, and hollows of different stacking aren't told apart.", "search": "The learned potential PET-MAD began 18 scans and 40 guesses with the bonds half made, and refined the lowest, which it also tried at 24 other places. Another learned potential climbed from 32 copies of the lowest tops. DFT tried 2 of the lowest paths, and a lower one may exist. Moves between sites and conformers are taken to be faster than the step. One calculator jumped between all these structures, which is the likely cause of any warning on its trajectory's energy.", "known_errors": ["Against 15 barriers of small molecules on Ru, Rh, Ir and NiAl, derived from measurements (three are those of functionals that match molecular beams, one of them RPBE), the mean absolute error was 0.41 eV (46% of the mean size) in rev-vdW-DF2, 0.50 (55%) in r²SCAN+rVV10, 0.35 (39%) in optB88-vdW and 0.16 (18%) in RPBE. On average rev-vdW-DF2 put the 7 from the gas 0.56 eV (77%) too low, the 5 splittings on the surface 0.29 eV (31%) too low and the 3 recombinations 0.28 eV (22%) too high. In rev-vdW-DF2, 29 differences between them of over 0.2 eV (0.87 on average) were 58% off, and 86% had the right sign. So rev-vdW-DF2 missed our pass mark (0.2 eV and 25%, with differences under 50% off and 85% right in sign). RPBE met it. Trends between faces are barely tested. No measured case had a halogen, a precursor or a large ligand, or was on Mo or a silicide.", "In all 26 whole reactions that were checked against tabulated enthalpies (of metal halides, carbonyls and RuO₄), all four methods put the way from the gaseous precursor to the film too far uphill, by a mean 1.6 to 1.9 eV a molecule (47% to 57% of the mean size). Their spread doesn't show this error, and how it's shared among the steps is unknown.", "A random 162 steps were searched again on PET-MAD alone, about three times as hard and from another seed. In rev-vdW-DF2 its top was over 0.1 eV lower (about 14% of a typical barrier) in 24, and that much higher in 11. Only 10 of the lower ones were converged saddles that lead to the products, and those were at most 0.5 eV lower.", "As a test of the program alone, VASP made r²SCAN+rVV10 single points on the same structures for 1099 steps of smaller fragments without spin. Its barriers differed from our DFT code's by a mean 0.004 eV (0.6% of their mean size), and by at most 0.03."], "outcome": "The top is a saddle that was converged on DFT's forces, with a negative curvature along its mode. DFT relaxations from its two sides gave the structures before and after it. Those could stop at 0.05 eV/Å, so either may be a shelf and no true minimum.", "top_above_the_reactants_eV": {"rev-vdW-DF2": 0.36, "r²SCAN+rVV10": 0.47, "optB88-vdW": 0.34, "RPBE": 0.35, "range": "0.13 eV, 34% of their mean size (0.13 eV without RPBE)"}, "top_above_the_free_molecule_eV": {"rev-vdW-DF2": -2.17, "r²SCAN+rVV10": -2.31, "optB88-vdW": -2.22, "RPBE": -1.51, "range": "0.80 eV, 39% of their mean size (0.14 eV without RPBE)", "signs": "agree"}, "reaction_energy_eV": {"rev-vdW-DF2": 0.0, "r²SCAN+rVV10": 0.08, "optB88-vdW": -0.02, "RPBE": -0.05, "range": "0.13 eV, of values near zero (0.10 eV without RPBE)", "signs": "differ, but only by RPBE's"}, "rates": {"about": "By transition-state theory, at kT/h over the highest in free energy of the top and the two sides, with no tunnelling, diffusion or count of equivalent paths. Where two fragments meet, a constant is per site, and is to be multiplied by both coverages. The adsorbate's atoms vibrate harmonically on a rigid slab, with imaginary modes and those under 50 cm⁻¹ raised to that, which understates the entropy of what is loosely bound.", "°C": [200, 300, 400], "forward": {"rev-vdW-DF2_zero_point_change_to_the_top_eV": -0.05, "rev-vdW-DF2_prefactor_over_the_top_at_300_°C_per_s": "5.2e+12", "log10_rate_constant_per_s": {"rev-vdW-DF2": [9.3, 10.0, 10.4], "r²SCAN+rVV10": [8.2, 9.1, 9.6], "optB88-vdW": [9.5, 10.1, 10.6], "RPBE": [9.4, 10.1, 10.5], "range": [1.3, 1.0, 1.0], "range_without_RPBE": [1.3, 1.0, 1.0]}}, "backward": {"rev-vdW-DF2_zero_point_change_to_the_top_eV": -0.01, "rev-vdW-DF2_prefactor_over_the_top_at_300_°C_per_s": "3.7e+12", "log10_rate_constant_per_s": {"rev-vdW-DF2": [8.9, 9.5, 10.0], "r²SCAN+rVV10": [8.5, 9.2, 9.7], "optB88-vdW": [8.9, 9.5, 10.0], "RPBE": [8.4, 9.1, 9.7], "range": [0.5, 0.4, 0.3], "range_without_RPBE": [0.4, 0.3, 0.3]}}, "from_the_gas": {"about": "Of an ideal gas that is trapped at every collision, and then either leaves or takes this step, on 15 sites a nm².", "collisions_per_site_and_s_at_10_Pa": [9100.0, 8300.0, 7600.0], "log10_chance_per_collision": {"rev-vdW-DF2": [0.0, 0.0, 0.0], "r²SCAN+rVV10": [0.0, 0.0, 0.0], "optB88-vdW": [0.0, 0.0, 0.0], "RPBE": [0.0, 0.0, 0.0], "range": [0.0, 0.0, 0.0], "range_without_RPBE": [0.0, 0.0, 0.0]}}}, "in_rev-vdW-DF2": {"apart": {"AlH(CH3)Cl*": "Al to 2 Al; Cl to 1 Al; H to 1 Al", "Al(CH3)Cl*": "Al to 2 Al; Cl to 1 Al", "H*": "H to 1 Al"}, "along_the_path": {"before": {"eV_against_the_top_on_the_structures_mesh": -0.36, "parting_Al1–H7_Å": 1.82, "bonded": "Al to 2 Al; Cl to 1 Al; H to 1 Al"}, "top": {"eV_against_the_top_on_the_structures_mesh": 0.0, "parting_Al1–H7_Å": 2.99, "bonded": "Al to 1 Al; Cl to 1 Al; H to 1 Al"}, "after": {"eV_against_the_top_on_the_structures_mesh": -0.25, "parting_Al1–H7_Å": 4.29, "bonded": "Al to 2 Al; Cl to 1 Al; H to 1 Al"}}, "at_the_top": {"bonds_to_the_slab_Å": {"Al1–Al(s)": [2.5], "Cl6–Al(s)": [2.37], "H7–Al(s)": [1.62]}, "own_bonds_Å": {"Al1–C2": 1.96, "C2–H3": 1.1, "C2–H4": 1.1, "C2–H5": 1.1, "Al1–Cl6": 2.36}, "bader_charge_e": -1.39, "bader_charges_e": {"Al1": 0.93, "C2": -0.73, "H3": 0.01, "H4": 0.01, "H5": 0.01, "Cl6": -0.9, "H7": -0.73}, "work_function_eV": {"clean": 4.22, "with_it": 4.15}, "largest_move_of_a_slab_atom_Å": 0.16, "wavenumbers_cm-1": "65i 64 66 80 99 114 188 221 291 425 454 608 637 659 1171 1393 1397 1663 2936 3010 3024", "structure_Å": "Al1 0.00 0.00 2.41; C2 -0.20 -0.45 4.30; H3 0.76 -0.37 4.84; H4 -0.91 0.25 4.78; H5 -0.59 -1.47 4.43; Cl6 1.13 2.07 2.37; H7 -2.63 1.27 1.78; Al(s) -0.39 -0.34 -0.03; Al(s) 1.17 2.11 0.01; Al(s) -2.76 1.33 0.16"}}, "notes": ["No barrier was sought between the gas and its adsorbed state."], "run_times": ["a search for a fragment's poses with the learned potential PET-MAD (91 atoms): 503 s on 16 vCPUs (AMD EPYC).", "a search for a step's saddles with the learned potential PET-MAD (91 atoms): 989 s on 16 vCPUs (AMD EPYC).", "rev-vdW-DF2 search for a saddle and its ends in our DFT code, with the learned potential PET-MAD choosing the steps, 2 runs (91 atoms): 242 to 435 s each on 16 vCPUs (AMD EPYC, Intel Xeon).", "rev-vdW-DF2 relaxation of a slab in our DFT code (84 atoms): 53 s on 16 vCPUs (Intel Xeon).", "rev-vdW-DF2 single point on a slab in our DFT code, with a search for lower electronic states, 3 runs (84 to 91 atoms): 37 to 498 s each on 16 vCPUs (AMD EPYC, Intel Xeon).", "r²SCAN+rVV10 single point on a slab in our DFT code, with a search for lower electronic states, 2 runs (84 to 91 atoms): 130 to 393 s each on 16 vCPUs (AMD EPYC, Intel Xeon).", "optB88-vdW single point on a slab in our DFT code, with a search for lower electronic states, 2 runs (84 to 91 atoms): 67 to 73 s each on 16 vCPUs (AMD EPYC, Intel Xeon).", "RPBE single point on a slab in our DFT code, with a search for lower electronic states, 2 runs (84 to 91 atoms): 44 to 71 s each on 16 vCPUs (Intel Xeon).", "searches for saddles and their ends with a learned potential, and not DFT (91 atoms): 17 s on one shared H100.", "rev-vdW-DF2 force constants of an adsorbate by finite differences in our DFT code, 2 runs (91 atoms): 271 to 749 s each on 16 vCPUs (Intel Xeon)."]}